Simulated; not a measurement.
{"formula": "LaLuO3", "space_group": "Pnma", "property": "point defect", "of": {"defect": "O vacancy", "site": ["O", "4c", 0.4498, 0.25, 0.62]}, "method": {"name": "r²SCAN supercell at one k-point, searched from several starting structures in PBEsol, corrected for its size, and set against HSE06's band edges", "program": "VASP 6.6.1, with our DFT code for the band edges and the permittivity, and pydefect 0.10.1 for the correction", "known_error": "Seven anion vacancies' levels were 0.6 eV from measured ones on average; formation energies were 0.5 eV off for Schottky and Frenkel pairs, nearly all in halides, and a like calculation of neutral oxygen vacancies was 0.8 eV off."}, "notes": ["The remaining notes are on the crystal's structure and ground state.", "The gap in r²SCAN is typically 20 to 30% too narrow, by our tests."], "caution": "Some of these results are doubtful; see the notes after them.", "structure": {"cell": {"a": 6.009, "b": 8.373, "c": 5.818}, "sites": [["La", "4c", 0.0491, 0.25, 0.4856], ["Lu", "4a", 0, 0, 0], ["O", "4c", 0.4498, 0.25, 0.62], ["O", "8d", 0.1963, 0.5637, 0.6947]], "relaxed_in": "r²SCAN", "starting_structure": "a calculated one from the Materials Project"}, "values": {"host_band_gap_eV": 6.36, "stable_charges": [2, 1, 0, -2], "further_charges_may_be_stable": true, "transition_levels": [{"charges": "+2/+1", "above_valence_band_eV": 3.08, "below_conduction_band_eV": 3.28}, {"charges": "+1/0", "above_valence_band_eV": 4.1, "below_conduction_band_eV": 2.27}, {"charges": "0/-2", "above_valence_band_eV": 5.39, "below_conduction_band_eV": 0.97}], "formation_energy_with_fermi_level_at_valence_band_top_eV": {"+2": -6.4, "+1": -3.32, "0": 0.78, "-1": 6.17, "-2": 11.57}, "formation_energy_with_fermi_level_in_mid_gap_eV": -0.14, "growth_for_these_energies": {"favours_the_defect": "most", "chemical_potentials_from_elements_at_0_K_eV": {"O": -6.18}, "in_equilibrium_with": ["elemental La", "solid Lu₂O₃ from the Materials Project"]}, "opposite_growth": {"chemical_potentials_from_elements_at_0_K_eV": {"O": -1.1}, "in_equilibrium_with": ["O₂ gas at 1000 K and 1 bar"], "adds_to_formation_energy_eV": 5.08}, "unpaired_electrons": {"+2": 0, "+1": 1, "0": 0, "-2": 2}, "capture_of_a_carrier": {"charge_before": 2, "captures": "electron", "zero_phonon_line_eV": 3.28, "relaxation_energy_eV": 0.81, "mean_phonon_energy_meV": 49, "huang_rhys_factor": 16.7, "classical_barrier_to_nonradiative_capture_eV": 1.88, "emission_peak_if_radiative_eV": 2.47, "emission_width_at_300_K_eV": 0.55}}, "ground_state": {"method": "r²SCAN", "program": "our DFT code", "energy_above_hull_meV_per_atom": 0, "magnetic_order": "none"}, "notes_on_the_results": {"notes": ["Charges from +2 to −4 were calculated, in a supercell of 80 atoms whose images lie 11.6 Å apart. There, at one mean-value k-point, away from Γ, VASP relaxed 18 defect structures with PBEsol, and then, with r²SCAN, the best at each charge that the defect held. A relaxation stops, often at its first step in the second functional, once it is predicted to gain under 4 meV more in the first or 8 meV in the second, and that gain is counted. One that runs out of steps may have up to 50 meV left. The size correction (after Kumagai and Oba) uses a static permittivity of 27 to 39 by axis. Of two sites it is on the one that is lowest at a charge of +2, by 0.08 eV in PBEsol. Its other charges were started only there, and on another site its levels may differ.", "Aligned by the mean electrostatic potential, HSE06's valence-band top lies 0.96 eV below r²SCAN's, and its conduction-band bottom 0.70 eV above r²SCAN's, whose gap is 4.70 eV with the supercell's settings. Unless it is said below, a deep level stays put while those edges move, so its depth changes by that edge's shift.", "The level (0/−2) takes more than one electron at once, but there the charge −1 lies 0.00 eV higher, so near that a negative U isn't shown.", "At a charge of +2, its 2 nearest Lu (at first 2.23 Å away) move about 0.2 Å outwards, and its 2 nearest La (at first 2.37 to 2.53 Å away) move about 0.15 Å outwards. At a charge of +1, with one unpaired electron and 66% of the atoms' spin on two La and two Lu, its 2 nearest Lu (at first 2.23 Å away) move about 0.1 Å outwards, and its 2 nearest La (at first 2.37 to 2.53 Å away) move about 0.1 Å outwards. At a charge of 0, its 2 nearest Lu (at first 2.23 Å away) move by under 0.05 Å on average, and its 2 nearest La (at first 2.37 to 2.53 Å away) move about 0.1 Å outwards. At a charge of −2, with two unpaired electrons and 80% of the atoms' spin on four La and two Lu, its 2 nearest Lu (at first 2.23 Å away) move about 0.2 Å inwards, and its 2 nearest La (at first 2.37 to 2.53 Å away) move about 0.05 Å outwards. At a charge of −3, with one unpaired electron and 73% of the atoms' spin on two La and two Lu, its 2 nearest Lu (at first 2.23 Å away) move about 0.3 Å inwards, and its 2 nearest La (at first 2.37 to 2.53 Å away) move about 0.05 Å outwards.", "At a charge of +2 the defect can capture an electron from the conduction-band bottom, which frees 3.28 eV. The atoms then move, by 2.9 amu^½ Å in mass-weighted distance, and give 0.81 eV to phonons, so the emission peaks at 2.47 eV. Of that relaxation, 0.37 eV is the correction for the cell's size, mostly for the ions' polarisation beyond it. The motion and its forces are only those within the cell. By the forces that set off that motion, the phonons' mean energy is 49 meV, and so the Huang–Rhys factor is 17. That makes the band 0.47 eV wide at half its height in the cold, and 0.55 eV at 300 K. The two states' parabolas cross 1.9 eV up, which is the classical barrier to capture without light. Any error in HSE06's gap passes into these energies. Stiff modes rule the phonons' mean energy, so the Huang–Rhys factor is a lower bound. In our tests in GaN, this method's emission peaks were 0.15 to 0.9 eV too low.", "Much of the conduction-band bottom lies on La, whose 4f levels r²SCAN misplaces, so the defect's levels are less sure than usual. At a charge of −3 or −4 the defect has more electrons than its kind usually holds. The extra electrons may be trapped on the host's atoms beside it, and no run shows whether they would be lower if trapped far away.", "A charge more negative than −2 would be unusual for this defect, and isn't counted. Whether a charge more negative than −2 is stable isn't known, since that turns on an energy that this method can't give.", "These numbers aren't settled, and are only for information. With the Fermi level at the valence-band top, the formation energy came out at 17.25 eV at a charge of −3 and 23.12 eV at −4. Counted from the valence-band top, the runs put the level (−2/−3) at 5.68 eV and the level (−3/−4) at 5.87 eV.", "O₂ is taken as no richer than at 1000 K and 1 bar, and all else is at 0 K. With the Fermi level less than 3.32 eV above the valence-band top, or less than 0.58 eV below the conduction-band bottom, its energy is below zero, so it would form until it had pushed the Fermi level back.", "Each charge's spin was chosen at a k-point that splits degenerate levels, and in PBEsol unless another came close there, so a higher one may be the true one. HSE06 often makes so wide a gap too narrow, by a few tenths of an eV or, in the widest, by over 2 eV, so levels may lie further from one edge or both than is given, and one just inside the true gap may be missed. The edges' error also passes into the formation energies of charged states, and of those with a shallow or localised carrier."]}, "run_times": {"this_property": ["Our DFT code, r²SCAN single point (20 atoms, 36 k-points): 9 s on 4 vCPUs (Intel Xeon 6975P-C).", "Our DFT code, HSE06 single point with band energies (20 atoms, 24 k-points, bands at 1 k-point): 79 s on 16 vCPUs (AMD EPYC).", "Our DFT code, r²SCAN single point with band energies (20 atoms, 64 k-points, bands at 4 k-points): 56 s on 4 vCPUs (Intel Xeon).", "Our DFT code, r²SCAN DFPT Γ-point phonons, permittivity and Born charges with their ground state (20 atoms, 36 k-points, further k-points of its own for the field's response): 2.8 min on 4 vCPUs (Intel Xeon 6975P-C).", "pydefect, finite-size charge corrections, 24 runs: 1 to 4 s each on 4 vCPUs, summing to 53 s.", "Its runs, timed or not, include those on the perfect crystal, and any on an element, but not those behind its hull of competing phases."]}}